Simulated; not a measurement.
{"formula": "VPd3", "space_group": "I4/mmm", "property": "plasma frequency and Fermi velocity", "method": {"name": "r²SCAN", "program": "The DFT code and BoltzTraP2 26.3.1", "known_error": "In our tests on 28 metals, its plasma frequencies missed the measured ones by 13% in the median and were mostly too high, most of all in the magnets Fe and FeSn, at 1.7 and 2.6 times the measured."}, "notes": ["BoltzTraP2 interpolated the bands from 280 irreducible k-points. The sums over the Fermi surface are at 300 K, without spin–orbit coupling. The plasma frequency is Drude's, unscreened. All electrons are taken to have one mean free path λ, which isn't calculated. Correlations that make electrons heavier are left out.", "These are the figures of the magnetic order that is given, and can change much with that order.", "The remaining notes are on the crystal's structure and ground state.", "r²SCAN can give a metal moments that are too large, or that the real one lacks, and can choose the wrong order."], "values": {"plasma_frequency_eV": 4.2, "rms_fermi_velocity_1e5_m_per_s": 3.68, "resistivity_times_mean_free_path_1e-16_ohm_m2": 10.9, "lowest_plasma_frequency_eV": 2.82, "highest_plasma_frequency_eV": 4.74, "resistivity_times_mean_free_path_along_best_axis_1e-16_ohm_m2": 8.62, "resistivity_times_mean_free_path_along_worst_axis_1e-16_ohm_m2": 22.7}, "structure": {"cell": {"a": 3.849, "c": 7.826}, "sites": [["V", "2a", 0, 0, 0], ["Pd", "2b", 0, 0, 0.5], ["Pd", "4d", 0, 0.5, 0.25]], "relaxed_in": "r²SCAN", "starting_structure": "a measured one from the Crystallography Open Database"}, "ground_state": {"method": "r²SCAN", "program": "dft", "energy_above_hull_meV_per_atom": 0, "magnetic_order": "antiferromagnetic"}, "notes_on_the_results": {"notes": ["The plasma frequency is 4.74 eV in the ab plane and 2.82 along c, with a root mean square of 4.20.", "The resistivity times λ is 8.62 × 10⁻¹⁶ Ω m² in the ab plane and 22.7 along c, with a harmonic mean of 10.9."]}, "run_times": {"this_property": ["r²SCAN single point with band energies, 3 runs (8 atoms, 810 k-points, spin-polarised): from 22 s (bands at 320 k-points) to 45 s (bands at 108 k-points) on 16 vCPUs (AMD EPYC), summing to 99 s.", "BoltzTraP2, band interpolation and Boltzmann transport, 2 runs (8 atoms, 14 bands): 7 s (108 irreducible k-points) and 10 s (280 irreducible k-points) on 4 vCPUs (AMD EPYC).", "Together these used 28 vCPU-minutes."]}}